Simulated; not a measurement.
{"series": "Ions by the loss of Cl from MClBr, in the gas", "what_changes": "the central atom, M", "about": "These values are gathered from the members' own records, and the series may have further members that aren't given here. A pair of members is compared in the methods that have both. The methods disagree on it if two put it in opposite orders, each by more than any stated margin, and it's otherwise too close to tell if one is within that margin. Signs are counted likewise. A percentage is null where the mean size is within the margin. Agreement between methods doesn't show that they're right.", "quantities": [{"quantity": "the threshold at 0 K of dissociative attachment, with the electron on what is lost, in eV", "methods_and_checks": ["A threshold is the least energy that an electron has to bring for the parts at rest, with no barrier or resonance calculated, and a negative one means that the step gives out energy. Single points in PySCF, in a triple-zeta basis with diffuse functions (quadruple zeta for CCSD(T)), on ωB97X-D3(BJ) structures, with a shared spin–orbit shift and, unless the value is vertical, zero-point energy. A member may never have been made. Each ion has the lowest form that any start reached. Other isomers weren't searched for, and may lie lower. Thresholds of attachment aren't checked against measurements."], "members": [{"member": "e⁻ + MgClBr → MgBr + Cl⁻", "ωB97M-V": 1.19, "PBE0-D3(BJ)": 1.06, "r²SCAN-D4": 1.09, "B2GP-PLYP-D3(BJ)": 1.11, "CCSD(T)": 1.2}, {"member": "e⁻ + TiClBr → TiBr + Cl⁻", "ωB97M-V": 1.43, "PBE0-D3(BJ)": 1.41, "r²SCAN-D4": 1.41, "B2GP-PLYP-D3(BJ)": 1.55, "CCSD(T)": 1.63}, {"member": "e⁻ + ZrClBr → ZrBr + Cl⁻", "note": "The doublet of ZrBr lies too close to its quartet to be sure of its spin.", "ωB97M-V": 1.77, "PBE0-D3(BJ)": 1.73, "r²SCAN-D4": 1.7, "B2GP-PLYP-D3(BJ)": 1.92, "CCSD(T)": 1.92}, {"member": "e⁻ + HfClBr → HfBr + Cl⁻", "note": "In ωB97M-V, HfClBr is a mixture of spins (⟨S²⟩ is 0.17, against 0.00 for a pure singlet), and no energy is corrected for that. In the reference determinant of B2GP-PLYP-D3(BJ), HfBr is a mixture of spins (⟨S²⟩ is 0.94, against 0.75 for a pure doublet), which makes B2GP-PLYP-D3(BJ) less sure.", "ωB97M-V": 1.71, "PBE0-D3(BJ)": 1.77, "r²SCAN-D4": 1.86, "B2GP-PLYP-D3(BJ)": 1.77, "CCSD(T)": 1.67}, {"member": "e⁻ + TaClBr → TaBr + Cl⁻", "note": "The methods disagree on the spin of TaClBr: the doublet is lower in ωB97M-V, by up to 0.02 eV. The relaxed TaClBr is taken as the quartet in every method. The methods disagree on the spin of TaBr: the quintet is lower in PBE0-D3(BJ) and r²SCAN-D4, by up to 0.28 eV. The relaxed TaBr is taken as the triplet in every method. Its own record has more doubts.", "ωB97M-V": 1.37, "PBE0-D3(BJ)": 1.79, "r²SCAN-D4": 1.91, "B2GP-PLYP-D3(BJ)": 1.68, "CCSD(T)": 1.53}, {"member": "e⁻ + MoClBr → MoBr + Cl⁻", "ωB97M-V": 0.31, "PBE0-D3(BJ)": 0.34, "r²SCAN-D4": 0.37, "B2GP-PLYP-D3(BJ)": 0.41, "CCSD(T)": 0.36}, {"member": "e⁻ + WClBr → WBr + Cl⁻", "note": "The triplet of WClBr lies too close to its quintet to be sure of its spin.", "ωB97M-V": 0.96, "PBE0-D3(BJ)": 0.97, "r²SCAN-D4": 0.98, "B2GP-PLYP-D3(BJ)": 1.07, "CCSD(T)": 0.95}, {"member": "e⁻ + RuClBr → RuBr + Cl⁻", "ωB97M-V": 0.14, "PBE0-D3(BJ)": 0.39, "r²SCAN-D4": 0.57, "B2GP-PLYP-D3(BJ)": 0.31, "CCSD(T)": 0.43}, {"member": "e⁻ + CoClBr → CoBr + Cl⁻", "note": "In the reference determinant of B2GP-PLYP-D3(BJ), CoBr is a mixture of spins (⟨S²⟩ is 2.90, against 2.00 for a pure triplet), which makes B2GP-PLYP-D3(BJ) less sure. In B2GP-PLYP-D3(BJ), CoBr slid away from the electronic state that it started in.", "ωB97M-V": 0.51, "PBE0-D3(BJ)": 0.67, "r²SCAN-D4": 0.72, "B2GP-PLYP-D3(BJ)": 1.09, "CCSD(T)": 0.76}, {"member": "e⁻ + RhClBr → RhBr + Cl⁻", "ωB97M-V": -0.61, "PBE0-D3(BJ)": -0.37, "r²SCAN-D4": -0.16, "B2GP-PLYP-D3(BJ)": -0.61, "CCSD(T)": -0.45}, {"member": "e⁻ + IrClBr → IrBr + Cl⁻", "ωB97M-V": 0.29, "PBE0-D3(BJ)": 0.46, "r²SCAN-D4": 0.59, "B2GP-PLYP-D3(BJ)": 0.35, "CCSD(T)": 0.39}, {"member": "e⁻ + NiClBr → NiBr + Cl⁻", "ωB97M-V": 0.06, "PBE0-D3(BJ)": 0.29, "r²SCAN-D4": 0.66, "B2GP-PLYP-D3(BJ)": -0.33, "CCSD(T)": 0.24}, {"member": "e⁻ + CuClBr → CuBr + Cl⁻", "note": "The double hybrid lies 0.66 eV outside the other functionals' range for this value. Either side may be wrong, as where one determinant describes a species badly.", "ωB97M-V": -1.06, "PBE0-D3(BJ)": -0.77, "r²SCAN-D4": -0.35, "B2GP-PLYP-D3(BJ)": -1.72, "CCSD(T)": -1.06}, {"member": "e⁻ + ZnClBr → ZnBr + Cl⁻", "ωB97M-V": 0.79, "PBE0-D3(BJ)": 0.76, "r²SCAN-D4": 0.76, "B2GP-PLYP-D3(BJ)": 0.77, "CCSD(T)": 0.91}, {"member": "e⁻ + BClBr → BBr + Cl⁻", "ωB97M-V": -0.1, "PBE0-D3(BJ)": 0.33, "r²SCAN-D4": 0.4, "B2GP-PLYP-D3(BJ)": 0.11, "CCSD(T)": -0.13}, {"member": "e⁻ + AlClBr → AlBr + Cl⁻", "ωB97M-V": -0.71, "PBE0-D3(BJ)": -0.39, "r²SCAN-D4": -0.22, "B2GP-PLYP-D3(BJ)": -0.5, "CCSD(T)": -0.55}, {"member": "e⁻ + GaClBr → GaBr + Cl⁻", "ωB97M-V": -1.55, "PBE0-D3(BJ)": -1.35, "r²SCAN-D4": -1.27, "B2GP-PLYP-D3(BJ)": -1.44, "CCSD(T)": -1.51}, {"member": "e⁻ + InClBr → InBr + Cl⁻", "ωB97M-V": -1.65, "PBE0-D3(BJ)": -1.54, "r²SCAN-D4": -1.47, "B2GP-PLYP-D3(BJ)": -1.69, "CCSD(T)": -1.7}, {"member": "e⁻ + CClBr → CBr + Cl⁻", "ωB97M-V": -0.16, "PBE0-D3(BJ)": -0.09, "r²SCAN-D4": -0.15, "B2GP-PLYP-D3(BJ)": -0.22, "CCSD(T)": -0.19}, {"member": "e⁻ + SiClBr → SiBr + Cl⁻", "ωB97M-V": 0.9, "PBE0-D3(BJ)": 0.83, "r²SCAN-D4": 0.81, "B2GP-PLYP-D3(BJ)": 0.82, "CCSD(T)": 0.82}, {"member": "e⁻ + GeClBr → GeBr + Cl⁻", "ωB97M-V": 0.43, "PBE0-D3(BJ)": 0.5, "r²SCAN-D4": 0.5, "B2GP-PLYP-D3(BJ)": 0.48, "CCSD(T)": 0.45}, {"member": "e⁻ + SnClBr → SnBr + Cl⁻", "ωB97M-V": 0.29, "PBE0-D3(BJ)": 0.36, "r²SCAN-D4": 0.36, "B2GP-PLYP-D3(BJ)": 0.36, "CCSD(T)": 0.33}, {"member": "e⁻ + NClBr → NBr + Cl⁻", "ωB97M-V": -1.5, "PBE0-D3(BJ)": -1.39, "r²SCAN-D4": -1.45, "B2GP-PLYP-D3(BJ)": -1.53, "CCSD(T)": -1.52}, {"member": "e⁻ + AsClBr → AsBr + Cl⁻", "ωB97M-V": -0.44, "PBE0-D3(BJ)": -0.34, "r²SCAN-D4": -0.36, "B2GP-PLYP-D3(BJ)": -0.43, "CCSD(T)": -0.49}, {"member": "e⁻ + SbClBr → SbBr + Cl⁻", "ωB97M-V": -0.39, "PBE0-D3(BJ)": -0.3, "r²SCAN-D4": -0.33, "B2GP-PLYP-D3(BJ)": -0.37, "CCSD(T)": -0.41}], "agreement": {"margin": 0.05, "all methods": {"on_each_member's_sign": {"agree": 23, "disagree": 2}, "on_each_pair's_order": {"agree": 256, "disagree": 25, "too_close_to_tell": 19}}, "PBE0-D3(BJ) against ωB97M-V": {"on_each_member's_sign": {"agree": 24, "disagree": 1}, "on_each_pair's_order": {"agree": 281, "disagree": 2, "too_close_to_tell": 17}, "mean_difference": 0.126, "mean_absolute_difference_as_percent_of_the_mean_size": 18.3, "mean_absolute_difference_in_changes_between_members_as_percent_of_their_mean_size": 14.5}, "r²SCAN-D4 against ωB97M-V": {"on_each_member's_sign": {"agree": 24, "disagree": 1}, "on_each_pair's_order": {"agree": 269, "disagree": 16, "too_close_to_tell": 15}, "mean_difference": 0.198, "mean_absolute_difference_as_percent_of_the_mean_size": 27.4, "mean_absolute_difference_in_changes_between_members_as_percent_of_their_mean_size": 23.5}, "B2GP-PLYP-D3(BJ) against ωB97M-V": {"on_each_member's_sign": {"agree": 23, "disagree": 2}, "on_each_pair's_order": {"agree": 279, "disagree": 8, "too_close_to_tell": 13}, "mean_difference": 0.0392, "mean_absolute_difference_as_percent_of_the_mean_size": 18.2, "mean_absolute_difference_in_changes_between_members_as_percent_of_their_mean_size": 19.4}, "CCSD(T) against ωB97M-V": {"on_each_member's_sign": {"agree": 25, "disagree": 0}, "on_each_pair's_order": {"agree": 286, "disagree": 3, "too_close_to_tell": 11}, "mean_difference": 0.064, "mean_absolute_difference_as_percent_of_the_mean_size": 11.1, "mean_absolute_difference_in_changes_between_members_as_percent_of_their_mean_size": 10.4}}}, {"quantity": "the threshold at 0 K of dissociative ionisation, in eV", "methods_and_checks": ["A threshold is the least energy that an electron has to bring for the parts at rest, with no barrier or resonance calculated, and a negative one means that the step gives out energy. Single points in PySCF, in a triple-zeta basis with diffuse functions (quadruple zeta for CCSD(T)), on ωB97X-D3(BJ) structures, with a shared spin–orbit shift and, unless the value is vertical, zero-point energy. A member may never have been made. Each ion has the lowest form that any start reached. Other isomers weren't searched for, and may lie lower. The check that follows covers only the members that are marked as within it. On 16 measured thresholds of dissociative ionisation (of halomethanes, three hydrides and three carbonyls), ωB97M-V is off by a mean of 0.25 eV (2.1%), which passes the limit of 3% that was set beforehand, as do its trends."], "members": [{"member": "e⁻ + MgClBr → MgBr⁺ + Cl + 2 e⁻", "ωB97M-V": 12.31, "PBE0-D3(BJ)": 12.29, "r²SCAN-D4": 12.35, "B2GP-PLYP-D3(BJ)": 12.27, "CCSD(T)": 12.33}, {"member": "e⁻ + TiClBr → TiBr⁺ + Cl + 2 e⁻", "note": "In r²SCAN-D4, TiBr⁺ slid away from the electronic state that it started in.", "ωB97M-V": 11.91, "PBE0-D3(BJ)": 11.96, "r²SCAN-D4": 12.02, "B2GP-PLYP-D3(BJ)": 11.98, "CCSD(T)": 12.13}, {"member": "e⁻ + ZrClBr → ZrBr⁺ + Cl + 2 e⁻", "ωB97M-V": 11.84, "PBE0-D3(BJ)": 11.83, "r²SCAN-D4": 11.89, "B2GP-PLYP-D3(BJ)": 11.84, "CCSD(T)": 11.89}, {"member": "e⁻ + HfClBr → HfBr⁺ + Cl + 2 e⁻", "note": "In ωB97M-V, HfClBr is a mixture of spins (⟨S²⟩ is 0.17, against 0.00 for a pure singlet), and no energy is corrected for that. In ωB97M-V, HfBr⁺ is a mixture of spins (⟨S²⟩ is 0.40, against 0.00 for a pure singlet), and no energy is corrected for that.", "ωB97M-V": 12.23, "PBE0-D3(BJ)": 12.13, "r²SCAN-D4": 12.19, "B2GP-PLYP-D3(BJ)": 12.17, "CCSD(T)": 12.2}, {"member": "e⁻ + TaClBr → TaBr⁺ + Cl + 2 e⁻", "note": "The methods disagree on the spin of TaClBr: the doublet is lower in ωB97M-V, by up to 0.02 eV. The relaxed TaClBr is taken as the quartet in every method.", "ωB97M-V": 12.47, "PBE0-D3(BJ)": 12.46, "r²SCAN-D4": 12.52, "B2GP-PLYP-D3(BJ)": 12.48, "CCSD(T)": 12.5}, {"member": "e⁻ + MoClBr → MoBr⁺ + Cl + 2 e⁻", "ωB97M-V": 11.85, "PBE0-D3(BJ)": 11.95, "r²SCAN-D4": 12.18, "B2GP-PLYP-D3(BJ)": 11.9, "CCSD(T)": 11.98}, {"member": "e⁻ + WClBr → WBr⁺ + Cl + 2 e⁻", "note": "The triplet of WClBr lies too close to its quintet to be sure of its spin.", "ωB97M-V": 12.36, "PBE0-D3(BJ)": 12.33, "r²SCAN-D4": 12.4, "B2GP-PLYP-D3(BJ)": 12.3, "CCSD(T)": 12.27}, {"member": "e⁻ + RuClBr → RuBr⁺ + Cl + 2 e⁻", "ωB97M-V": 11.96, "PBE0-D3(BJ)": 11.97, "r²SCAN-D4": 12.1, "B2GP-PLYP-D3(BJ)": 11.91, "CCSD(T)": 12.0}, {"member": "e⁻ + CoClBr → CoBr⁺ + Cl + 2 e⁻", "note": "In r²SCAN-D4, CoBr⁺ slid away from the electronic state that it started in.", "ωB97M-V": 12.74, "PBE0-D3(BJ)": 12.64, "r²SCAN-D4": 12.77, "B2GP-PLYP-D3(BJ)": 12.69, "CCSD(T)": 12.81}, {"member": "e⁻ + RhClBr → RhBr⁺ + Cl + 2 e⁻", "ωB97M-V": 11.76, "PBE0-D3(BJ)": 11.8, "r²SCAN-D4": 11.96, "B2GP-PLYP-D3(BJ)": 11.64, "CCSD(T)": 11.8}, {"member": "e⁻ + IrClBr → IrBr⁺ + Cl + 2 e⁻", "ωB97M-V": 12.77, "PBE0-D3(BJ)": 12.78, "r²SCAN-D4": 12.95, "B2GP-PLYP-D3(BJ)": 12.71, "CCSD(T)": 12.72}, {"member": "e⁻ + NiClBr → NiBr⁺ + Cl + 2 e⁻", "note": "The methods disagree on the spin of NiBr⁺: the singlet is lower in B2GP-PLYP-D3(BJ), by up to 0.05 eV. The relaxed NiBr⁺ is taken as the triplet in every method.", "ωB97M-V": 12.66, "PBE0-D3(BJ)": 12.64, "r²SCAN-D4": 12.78, "B2GP-PLYP-D3(BJ)": 12.73, "CCSD(T)": 12.83}, {"member": "e⁻ + CuClBr → CuBr⁺ + Cl + 2 e⁻", "note": "The double hybrid lies 0.66 eV outside the other functionals' range for this value. Either side may be wrong, as where one determinant describes a species badly.", "ωB97M-V": 12.0, "PBE0-D3(BJ)": 12.22, "r²SCAN-D4": 12.61, "B2GP-PLYP-D3(BJ)": 11.34, "CCSD(T)": 12.03}, {"member": "e⁻ + ZnClBr → ZnBr⁺ + Cl + 2 e⁻", "ωB97M-V": 13.02, "PBE0-D3(BJ)": 13.01, "r²SCAN-D4": 13.21, "B2GP-PLYP-D3(BJ)": 12.95, "CCSD(T)": 13.08}, {"member": "e⁻ + BClBr → BBr⁺ + Cl + 2 e⁻", "ωB97M-V": 13.18, "PBE0-D3(BJ)": 13.31, "r²SCAN-D4": 13.28, "B2GP-PLYP-D3(BJ)": 13.1, "CCSD(T)": 13.11}, {"member": "e⁻ + AlClBr → AlBr⁺ + Cl + 2 e⁻", "ωB97M-V": 11.97, "PBE0-D3(BJ)": 12.08, "r²SCAN-D4": 12.15, "B2GP-PLYP-D3(BJ)": 11.96, "CCSD(T)": 12.04}, {"member": "e⁻ + GaClBr → GaBr⁺ + Cl + 2 e⁻", "ωB97M-V": 11.63, "PBE0-D3(BJ)": 11.68, "r²SCAN-D4": 11.84, "B2GP-PLYP-D3(BJ)": 11.6, "CCSD(T)": 11.64}, {"member": "e⁻ + InClBr → InBr⁺ + Cl + 2 e⁻", "ωB97M-V": 11.15, "PBE0-D3(BJ)": 11.13, "r²SCAN-D4": 11.27, "B2GP-PLYP-D3(BJ)": 11.04, "CCSD(T)": 11.09}, {"member": "e⁻ + CClBr → CBr⁺ + Cl + 2 e⁻", "note": "It's within the check.", "ωB97M-V": 12.11, "PBE0-D3(BJ)": 12.34, "r²SCAN-D4": 12.36, "B2GP-PLYP-D3(BJ)": 12.01, "CCSD(T)": 11.96}, {"member": "e⁻ + SiClBr → SiBr⁺ + Cl + 2 e⁻", "ωB97M-V": 11.59, "PBE0-D3(BJ)": 11.74, "r²SCAN-D4": 11.8, "B2GP-PLYP-D3(BJ)": 11.56, "CCSD(T)": 11.61}, {"member": "e⁻ + GeClBr → GeBr⁺ + Cl + 2 e⁻", "ωB97M-V": 11.28, "PBE0-D3(BJ)": 11.37, "r²SCAN-D4": 11.46, "B2GP-PLYP-D3(BJ)": 11.25, "CCSD(T)": 11.27}, {"member": "e⁻ + SnClBr → SnBr⁺ + Cl + 2 e⁻", "ωB97M-V": 10.97, "PBE0-D3(BJ)": 10.99, "r²SCAN-D4": 11.09, "B2GP-PLYP-D3(BJ)": 10.91, "CCSD(T)": 10.95}, {"member": "e⁻ + NClBr → NBr⁺ + Cl + 2 e⁻", "note": "In the reference determinant of B2GP-PLYP-D3(BJ), NBr⁺ is a mixture of spins (⟨S²⟩ is 1.01, against 0.75 for a pure doublet), which makes B2GP-PLYP-D3(BJ) less sure.", "ωB97M-V": 12.56, "PBE0-D3(BJ)": 12.74, "r²SCAN-D4": 12.74, "B2GP-PLYP-D3(BJ)": 12.59, "CCSD(T)": 12.34}, {"member": "e⁻ + AsClBr → AsBr⁺ + Cl + 2 e⁻", "ωB97M-V": 11.84, "PBE0-D3(BJ)": 11.96, "r²SCAN-D4": 12.03, "B2GP-PLYP-D3(BJ)": 11.77, "CCSD(T)": 11.77}, {"member": "e⁻ + SbClBr → SbBr⁺ + Cl + 2 e⁻", "ωB97M-V": 11.41, "PBE0-D3(BJ)": 11.47, "r²SCAN-D4": 11.54, "B2GP-PLYP-D3(BJ)": 11.32, "CCSD(T)": 11.34}], "agreement": {"margin": 0.05, "all methods": {"on_each_member's_sign": {"agree": 25, "disagree": 0}, "on_each_pair's_order": {"agree": 250, "disagree": 28, "too_close_to_tell": 22}}, "PBE0-D3(BJ) against ωB97M-V": {"on_each_member's_sign": {"agree": 25, "disagree": 0}, "on_each_pair's_order": {"agree": 276, "disagree": 4, "too_close_to_tell": 20}, "mean_difference": 0.05, "mean_absolute_difference_as_percent_of_the_mean_size": 0.6, "mean_absolute_difference_in_changes_between_members_as_percent_of_their_mean_size": 15.3}, "r²SCAN-D4 against ωB97M-V": {"on_each_member's_sign": {"agree": 25, "disagree": 0}, "on_each_pair's_order": {"agree": 271, "disagree": 9, "too_close_to_tell": 20}, "mean_difference": 0.157, "mean_absolute_difference_as_percent_of_the_mean_size": 1.3, "mean_absolute_difference_in_changes_between_members_as_percent_of_their_mean_size": 18.7}, "B2GP-PLYP-D3(BJ) against ωB97M-V": {"on_each_member's_sign": {"agree": 25, "disagree": 0}, "on_each_pair's_order": {"agree": 275, "disagree": 7, "too_close_to_tell": 18}, "mean_difference": -0.062, "mean_absolute_difference_as_percent_of_the_mean_size": 0.7, "mean_absolute_difference_in_changes_between_members_as_percent_of_their_mean_size": 15.9}, "CCSD(T) against ωB97M-V": {"on_each_member's_sign": {"agree": 25, "disagree": 0}, "on_each_pair's_order": {"agree": 275, "disagree": 7, "too_close_to_tell": 18}, "mean_difference": 0.0048, "mean_absolute_difference_as_percent_of_the_mean_size": 0.6, "mean_absolute_difference_in_changes_between_members_as_percent_of_their_mean_size": 16.0}}}, {"quantity": "the threshold at 0 K of dissociative attachment, with the electron on what remains, in eV", "methods_and_checks": ["A threshold is the least energy that an electron has to bring for the parts at rest, with no barrier or resonance calculated, and a negative one means that the step gives out energy. Single points in PySCF, in a triple-zeta basis with diffuse functions (quadruple zeta for CCSD(T)), on ωB97X-D3(BJ) structures, with a shared spin–orbit shift and, unless the value is vertical, zero-point energy. A member may never have been made. Each ion has the lowest form that any start reached. Other isomers weren't searched for, and may lie lower. Thresholds of attachment aren't checked against measurements."], "members": [{"member": "e⁻ + MgClBr → MgBr⁻ + Cl", "ωB97M-V": 3.07, "PBE0-D3(BJ)": 2.99, "r²SCAN-D4": 3.2, "B2GP-PLYP-D3(BJ)": 3.07, "CCSD(T)": 3.05}, {"member": "e⁻ + TiClBr → TiBr⁻ + Cl", "ωB97M-V": 3.78, "PBE0-D3(BJ)": 3.9, "r²SCAN-D4": 4.05, "B2GP-PLYP-D3(BJ)": 3.86, "CCSD(T)": 3.79}, {"member": "e⁻ + ZrClBr → ZrBr⁻ + Cl", "note": "In the reference determinant of B2GP-PLYP-D3(BJ), ZrBr⁻ is a mixture of spins (⟨S²⟩ is 2.22, against 2.00 for a pure triplet), which makes B2GP-PLYP-D3(BJ) less sure.", "ωB97M-V": 4.17, "PBE0-D3(BJ)": 4.27, "r²SCAN-D4": 4.34, "B2GP-PLYP-D3(BJ)": 4.3, "CCSD(T)": 4.09}, {"member": "e⁻ + HfClBr → HfBr⁻ + Cl", "note": "In ωB97M-V, HfClBr is a mixture of spins (⟨S²⟩ is 0.17, against 0.00 for a pure singlet), and no energy is corrected for that.", "ωB97M-V": 4.75, "PBE0-D3(BJ)": 4.58, "r²SCAN-D4": 4.65, "B2GP-PLYP-D3(BJ)": 4.71, "CCSD(T)": 4.61}, {"member": "e⁻ + TaClBr → TaBr⁻ + Cl", "note": "The methods disagree on the spin of TaClBr: the doublet is lower in ωB97M-V, by up to 0.02 eV. The relaxed TaClBr is taken as the quartet in every method. The spin–orbit shift, which is only rough for a transition metal's ions, is 0.39 eV for this value.", "ωB97M-V": 3.67, "PBE0-D3(BJ)": 3.94, "r²SCAN-D4": 4.09, "B2GP-PLYP-D3(BJ)": 3.88, "CCSD(T)": 3.74}, {"member": "e⁻ + MoClBr → MoBr⁻ + Cl", "ωB97M-V": 2.66, "PBE0-D3(BJ)": 2.6, "r²SCAN-D4": 2.64, "B2GP-PLYP-D3(BJ)": 2.72, "CCSD(T)": 2.52}, {"member": "e⁻ + WClBr → WBr⁻ + Cl", "note": "The methods disagree on the spin of WBr⁻: the septet is lower in r²SCAN-D4, by up to 0.07 eV. The relaxed WBr⁻ is taken as the quintet in every method. The triplet of WClBr lies too close to its quintet to be sure of its spin.", "ωB97M-V": 2.81, "PBE0-D3(BJ)": 3.08, "r²SCAN-D4": 3.21, "B2GP-PLYP-D3(BJ)": 2.99, "CCSD(T)": 2.75}, {"member": "e⁻ + RuClBr → RuBr⁻ + Cl", "ωB97M-V": 2.45, "PBE0-D3(BJ)": 2.56, "r²SCAN-D4": 2.62, "B2GP-PLYP-D3(BJ)": 2.41, "CCSD(T)": 2.38}, {"member": "e⁻ + CoClBr → CoBr⁻ + Cl", "note": "The methods disagree on the spin of CoBr⁻: the doublet is lower in B2GP-PLYP-D3(BJ), by up to 0.02 eV. The relaxed CoBr⁻ is taken as the quartet in every method.", "ωB97M-V": 2.72, "PBE0-D3(BJ)": 2.71, "r²SCAN-D4": 2.69, "B2GP-PLYP-D3(BJ)": 2.83, "CCSD(T)": 2.77}, {"member": "e⁻ + RhClBr → RhBr⁻ + Cl", "note": "In the reference determinant of CCSD(T), RhBr⁻ is a mixture of spins (⟨S²⟩ is 1.49, against 0.75 for a pure doublet), which makes CCSD(T) less sure.", "ωB97M-V": 1.39, "PBE0-D3(BJ)": 1.6, "r²SCAN-D4": 1.74, "B2GP-PLYP-D3(BJ)": 1.23, "CCSD(T)": 1.44}, {"member": "e⁻ + IrClBr → IrBr⁻ + Cl", "note": "The doublet of IrBr⁻ lies too close to its quartet to be sure of its spin.", "ωB97M-V": 2.04, "PBE0-D3(BJ)": 2.07, "r²SCAN-D4": 2.14, "B2GP-PLYP-D3(BJ)": 1.92, "CCSD(T)": 1.86}, {"member": "e⁻ + NiClBr → NiBr⁻ + Cl", "note": "The methods disagree on the spin of NiBr⁻: the singlet is lower in B2GP-PLYP-D3(BJ), by up to 0.55 eV. The relaxed NiBr⁻ is taken as the triplet in every method. In B2GP-PLYP-D3(BJ), NiBr⁻ slid away from the electronic state that it started in.", "ωB97M-V": 2.3, "PBE0-D3(BJ)": 2.37, "r²SCAN-D4": 2.57, "B2GP-PLYP-D3(BJ)": 2.55, "CCSD(T)": 2.42}, {"member": "e⁻ + CuClBr → CuBr⁻ + Cl", "note": "The double hybrid lies 0.78 eV outside the other functionals' range for this value. Either side may be wrong, as where one determinant describes a species badly.", "ωB97M-V": 1.21, "PBE0-D3(BJ)": 1.34, "r²SCAN-D4": 1.64, "B2GP-PLYP-D3(BJ)": 0.44, "CCSD(T)": 1.09}, {"member": "e⁻ + ZnClBr → ZnBr⁻ + Cl", "ωB97M-V": 2.14, "PBE0-D3(BJ)": 2.15, "r²SCAN-D4": 2.21, "B2GP-PLYP-D3(BJ)": 2.09, "CCSD(T)": 2.2}, {"member": "e⁻ + BClBr → BBr⁻ + Cl", "ωB97M-V": 3.35, "PBE0-D3(BJ)": 3.48, "r²SCAN-D4": 3.53, "B2GP-PLYP-D3(BJ)": 3.41, "CCSD(T)": 3.23}, {"member": "e⁻ + AlClBr → AlBr⁻ + Cl", "ωB97M-V": 2.74, "PBE0-D3(BJ)": 2.73, "r²SCAN-D4": 2.9, "B2GP-PLYP-D3(BJ)": 2.78, "CCSD(T)": 2.7}, {"member": "e⁻ + GaClBr → GaBr⁻ + Cl", "ωB97M-V": 1.75, "PBE0-D3(BJ)": 1.78, "r²SCAN-D4": 1.86, "B2GP-PLYP-D3(BJ)": 1.78, "CCSD(T)": 1.7}, {"member": "e⁻ + InClBr → InBr⁻ + Cl", "ωB97M-V": 1.4, "PBE0-D3(BJ)": 1.39, "r²SCAN-D4": 1.46, "B2GP-PLYP-D3(BJ)": 1.32, "CCSD(T)": 1.29}, {"member": "e⁻ + CClBr → CBr⁻ + Cl", "ωB97M-V": 1.97, "PBE0-D3(BJ)": 1.88, "r²SCAN-D4": 1.8, "B2GP-PLYP-D3(BJ)": 1.82, "CCSD(T)": 1.88}, {"member": "e⁻ + SiClBr → SiBr⁻ + Cl", "ωB97M-V": 3.25, "PBE0-D3(BJ)": 2.94, "r²SCAN-D4": 2.9, "B2GP-PLYP-D3(BJ)": 3.04, "CCSD(T)": 2.99}, {"member": "e⁻ + GeClBr → GeBr⁻ + Cl", "ωB97M-V": 2.7, "PBE0-D3(BJ)": 2.62, "r²SCAN-D4": 2.6, "B2GP-PLYP-D3(BJ)": 2.67, "CCSD(T)": 2.57}, {"member": "e⁻ + SnClBr → SnBr⁻ + Cl", "ωB97M-V": 2.5, "PBE0-D3(BJ)": 2.44, "r²SCAN-D4": 2.43, "B2GP-PLYP-D3(BJ)": 2.51, "CCSD(T)": 2.42}, {"member": "e⁻ + NClBr → NBr⁻ (as loosely held pieces) + Cl", "note": "NBr⁻ has 1 stretched or broken N–Br bond (2.95 Å). Without the long bond, its pieces are N (Hirshfeld charge -0.15) and Br (Hirshfeld charge -0.85). So this value isn't comparable with an intact ion's.", "ωB97M-V": 0.84, "PBE0-D3(BJ)": 1.04, "r²SCAN-D4": 0.97, "B2GP-PLYP-D3(BJ)": 0.7, "CCSD(T)": 0.68}, {"member": "e⁻ + AsClBr → AsBr⁻ + Cl", "ωB97M-V": 1.74, "PBE0-D3(BJ)": 1.85, "r²SCAN-D4": 1.9, "B2GP-PLYP-D3(BJ)": 1.76, "CCSD(T)": 1.65}, {"member": "e⁻ + SbClBr → SbBr⁻ + Cl", "ωB97M-V": 1.58, "PBE0-D3(BJ)": 1.67, "r²SCAN-D4": 1.73, "B2GP-PLYP-D3(BJ)": 1.61, "CCSD(T)": 1.53}], "agreement": {"margin": 0.05, "all methods": {"on_each_member's_sign": {"agree": 25, "disagree": 0}, "on_each_pair's_order": {"agree": 274, "disagree": 12, "too_close_to_tell": 14}}, "PBE0-D3(BJ) against ωB97M-V": {"on_each_member's_sign": {"agree": 25, "disagree": 0}, "on_each_pair's_order": {"agree": 286, "disagree": 2, "too_close_to_tell": 12}, "mean_difference": 0.04, "mean_absolute_difference_as_percent_of_the_mean_size": 4.4, "mean_absolute_difference_in_changes_between_members_as_percent_of_their_mean_size": 13.8}, "r²SCAN-D4 against ωB97M-V": {"on_each_member's_sign": {"agree": 25, "disagree": 0}, "on_each_pair's_order": {"agree": 278, "disagree": 6, "too_close_to_tell": 16}, "mean_difference": 0.116, "mean_absolute_difference_as_percent_of_the_mean_size": 7.3, "mean_absolute_difference_in_changes_between_members_as_percent_of_their_mean_size": 19.4}, "B2GP-PLYP-D3(BJ) against ωB97M-V": {"on_each_member's_sign": {"agree": 25, "disagree": 0}, "on_each_pair's_order": {"agree": 286, "disagree": 2, "too_close_to_tell": 12}, "mean_difference": -0.0232, "mean_absolute_difference_as_percent_of_the_mean_size": 4.8, "mean_absolute_difference_in_changes_between_members_as_percent_of_their_mean_size": 17.0}, "CCSD(T) against ωB97M-V": {"on_each_member's_sign": {"agree": 25, "disagree": 0}, "on_each_pair's_order": {"agree": 286, "disagree": 1, "too_close_to_tell": 13}, "mean_difference": -0.0652, "mean_absolute_difference_as_percent_of_the_mean_size": 3.7, "mean_absolute_difference_in_changes_between_members_as_percent_of_their_mean_size": 9.1}}}]}